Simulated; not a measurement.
{"formula": "Mg16PtZn12", "space_group": "Cm", "property": "orbital make-up of the electronic states", "method": {"name": "r²SCAN, with Löwdin's projections of the states", "program": "our DFT code", "known_error": "In our tests on 61 crystals, our DFT code and VASP agreed within 0.05 eV on a centre and 1 point on a share nine times in ten, but another choice of orbitals often changes a share by 10 to 60% of itself, and typically moves a centre by 0.1 eV, or by 0.3 for an early metal's d and 0.7 for a metal's p."}, "notes": ["Our DFT code projects the states on free atoms' orbitals, made orthogonal by Löwdin's method, and our own script averages over energy, so counts and shares are approximate.", "A shell's centre is the mean energy of the middle 80% of its filled states, over all its element's atoms, and its marks are the means around their 10% and 90% points. Its count includes its share of the bonds, so a formally empty shell has one too.", "In our tests against measurement (in arXiv:1505.05245 and arXiv:2007.11150), r²SCAN put the d states of Zn and Cd 1.6 to 3.2 eV too high.", "Energies are from the Fermi level, and states are counted down to −12 eV, or −17 for Zn 3d. A shell may have gaps between its marks, so its centre is a mean and needn't be a level. Weight in a distant band can pull a mark far out, and the centre too.", "Densities of states are of both spins, and are converged to about 5%, except beside narrow peaks and in dips. Those at the Fermi level are averaged over about 0.1 eV, so beside a steep edge they take in its tail.", "These states are calculated without spin–orbit coupling, which would split Pt 5d."], "caution": "Some of these results are doubtful; see the notes after them.", "structure": {"cell": {"a": 10.161, "b": 13.898, "c": 8.807, "beta": 123.98}, "sites": [["Mg", "2a", 0, 0, 0], ["Mg", "2a", 0.0623, 0, 0.6872], ["Mg", "2a", 0.3264, 0, 0.3501], ["Mg", "2a", 0.6086, 0, 0.3224], ["Mg", "4b", 0.0246, 0.2994, 0.3324], ["Mg", "4b", 0.0313, 0.3818, 0.995], ["Mg", "4b", 0.2163, 0.1887, 0.6933], ["Mg", "4b", 0.3223, 0.3193, 0.0086], ["Mg", "4b", 0.3481, 0.3451, 0.4171], ["Mg", "4b", 0.464, 0.1546, 0.6192], ["Pt", "2a", 0.3309, 0, 0.668], ["Zn", "2a", 0.6507, 0, 0.8326], ["Zn", "2a", 0.8134, 0, 0.185], ["Zn", "4b", 0.0162, 0.1876, 0.835], ["Zn", "4b", 0.0857, 0.093, 0.3663], ["Zn", "4b", 0.1794, 0.191, 0.1954], ["Zn", "4b", 0.2532, 0.4022, 0.6584], ["Zn", "4b", 0.2835, 0.0933, 0.0335]], "relaxed_in": "r²SCAN", "starting_structure": "a calculated one from the Alexandria database"}, "values": {"filled_shells": {"Pt 5d": {"electrons_per_atom": 9.5, "centre_eV": -3.53, "lower_mark_eV": -4.5, "upper_mark_eV": -2.3}, "Zn 3d": {"electrons_per_atom": 10.0, "centre_eV": -7.69, "lower_mark_eV": -8.0, "upper_mark_eV": -7.3}}, "states_at_the_fermi_level_per_eV_per_atom": 0.28, "mean_states_per_eV_per_atom_in_ranges_from_the_fermi_level": {"−1.5 to 0 eV": 0.31, "−0.3 to 0 eV": 0.3, "0 to 0.3 eV": 0.32, "0 to 1.5 eV": 0.31}, "shares_at_the_fermi_level_percent": {"Pt 5d": 2, "Zn 3d": 1, "the rest": 98}, "states_at_the_fermi_level_per_eV_per_atom_of_its_element": {"Pt 5d": 0.13, "Zn 3d": 0.005}}, "ground_state": {"method": "r²SCAN", "program": "our DFT code", "energy_above_hull_meV_per_atom": 41, "magnetic_order": "none"}, "notes_on_the_results": {"notes": ["Within 1.5 eV of the Fermi level the density of states, per eV and atom and averaged over about 0.1 eV, is highest (0.35) at −0.95 eV. Within 1.5 eV of the Fermi level it is lowest (0.27) at +0.95 eV.", "The rest of the states lies in shells that aren't named, such as most elements' outer s, or in no orbital, as between the atoms. At the Fermi level it is so large that the named shells are a poor description. Most metals' empty p shells aren't projected on, so their neighbours' counts and shares take in part of that weight."]}, "run_times": {"this_property": ["Our DFT code, r²SCAN single point with density of states (29 atoms, 5×5×5 k-mesh, 9×9×9 k-mesh for the density of states): 10 min on 16 vCPUs (Intel Xeon)."]}}